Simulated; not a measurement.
{"formula": "Li2AgAsS4", "space_group": "I-42m", "property": "effective masses", "method": {"name": "r²SCAN without spin–orbit coupling or phonons, as the bare bands' conductivity masses, averaged over each edge's carriers at 300 K", "program": "The DFT code and BoltzTraP2 26.3.1", "known_error": "In our tests against HSE06 with spin–orbit coupling, r²SCAN's mean masses were 8% off for the electrons of 12 semiconductors and 13% off for the holes of nine, which were mostly too light."}, "notes": ["A carrier's mass is the harmonic mean over directions.", "The distance to the next band is the least at one k-point, among the states within 0.1 eV of the edge.", "Coordinates of k are in the reciprocal axes of the conventional cell.", "The remaining notes are on the crystal's structure and ground state.", "r²SCAN puts Cu's and Ag's filled d levels too high, so such a compound's gap is typically 0.6 to 1.1 eV too narrow, and can close."], "structure": {"cell": {"a": 5.655, "c": 10.421}, "sites": [["Li", "4d", 0, 0.5, 0.25], ["Ag", "2a", 0, 0, 0], ["As", "2b", 0, 0, 0.5], ["S", "8i", 0.2202, 0.2202, 0.3761]], "relaxed_in": "r²SCAN", "starting_structure": "a calculated one from the Alexandria database"}, "values": {"electron_mass_mₑ": 0.76, "electron_masses_by_direction_mₑ": {"in the ab plane": 0.63, "along c": 1.4}, "electron_density_of_states_mass_mₑ": 1.2, "effective_density_of_conduction_states_at_300_K_per_cm3": 3.5e+19, "conduction_bottom_at": "zone-boundary point k = (0.5, 0.5, 0)", "distance_to_the_next_conduction_band_eV": 1.52, "hole_mass_mₑ": 1.5, "hole_masses_by_direction_mₑ": {"in the ab plane": 1.2, "along c": 3.3}, "hole_density_of_states_mass_mₑ": 3.9, "effective_density_of_valence_states_at_300_K_per_cm3": 1.9e+20, "valence_top_at": "near k = (0.62, 0, 0)", "distance_to_the_next_valence_band_eV": 0.74}, "ground_state": {"method": "r²SCAN", "program": "dft", "energy_above_hull_meV_per_atom": 0, "magnetic_order": "none"}, "run_times": {"this_property": ["r²SCAN single point with band energies (8 atoms, 75 k-points, bands at 46 k-points): 9 s on 4 vCPUs (AMD EPYC).", "r²SCAN single point with band energies, 4 runs (8 atoms, 75 k-points): from 9 s (bands at 320 k-points) to 14 s (bands at 265 k-points) on 16 vCPUs, summing to 46 s.", "BoltzTraP2, band interpolation and Boltzmann transport (8 atoms, 2 bands, 529 irreducible k-points): 7 s on 4 vCPUs (AMD EPYC).", "Together these used 13 vCPU-minutes."]}}